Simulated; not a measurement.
{"formula": "C12H12Br6N6Re", "space_group": "P-1", "property": "effective masses", "method": {"name": "r²SCAN+rVV10 without spin–orbit coupling or phonons, as the bare bands' conductivity masses, averaged over each edge's carriers at 300 K", "program": "The DFT code and BoltzTraP2 26.3.1"}, "notes": ["A carrier's mass is the harmonic mean over directions.", "The distance to the next band is the least at one k-point, among the states within 0.1 eV of the edge.", "Spin–orbit coupling on its heavy atoms can change the masses markedly.", "The moments are held in their order, which a real crystal may have lost at 300 K. Another order, even of nearly the same energy, can halve or double a heavy mass.", "Values are capped at 50 mₑ. A heavier mass is only rough, and the interpolation's noise can make it far too light.", "The remaining notes are on the crystal's structure and ground state.", "Without a U, the gap in r²SCAN+rVV10 of a compound with moments on an open d shell can be several times too narrow.", "With spin–orbit coupling a gap in r²SCAN+rVV10 is usually too narrow, so it needn't be nearer the real one than the gap without.", "The magnetic orders were compared without spin–orbit coupling, which is strong on Re, and can change which is lowest.", "r²SCAN+rVV10 can choose the wrong magnetic order, or give one to a crystal that really has none."], "caution": "Some of these results are doubtful; see the notes after them.", "structure": {"cell": {"a": 7.306, "b": 8.038, "c": 8.622, "alpha": 86.89, "beta": 77.81, "gamma": 83.64}, "sites": [["Re", "1a", 0, 0, 0], ["C", "2i", 0.1968, 0.4082, 0.5264], ["C", "2i", 0.2316, 0.5466, 0.5992], ["C", "2i", 0.2464, 0.3908, 0.3599], ["C", "2i", 0.322, 0.6669, 0.4976], ["C", "2i", 0.3337, 0.5108, 0.2591], ["C", "2i", 0.3728, 0.6495, 0.3323], ["N", "2i", 0.3846, 0.8145, 0.5228], ["N", "2i", 0.4609, 0.7886, 0.278], ["N", "2i", 0.4682, 0.8869, 0.3917], ["H", "2i", 0.1267, 0.31, 0.599], ["H", "2i", 0.1903, 0.5619, 0.7263], ["H", "2i", 0.2117, 0.2803, 0.3098], ["H", "2i", 0.3679, 0.4987, 0.1316], ["H", "2i", 0.3749, 0.8715, 0.628], ["H", "2i", 0.4807, 0.1761, 0.8356], ["Br", "2i", 0.0224, 0.9844, 0.2872], ["Br", "2i", 0.1237, 0.2823, 0.9736], ["Br", "2i", 0.3332, 0.8561, 0.9213]], "relaxed_in": "r²SCAN+rVV10", "starting_structure": "a measured one from the Crystallography Open Database"}, "values": {"electron_mass_mₑ": 21, "electron_masses_by_direction_mₑ": {"at 13° from [1−10]": 15, "at 13° from [11−1]": 17, "at 14° from [101]": "over 50"}, "electron_density_of_states_mass_mₑ": 7.6, "effective_density_of_conduction_states_at_300_K_per_cm3": 5.3e+20, "distance_to_the_next_conduction_band_of_its_spin_eV": 0.0, "hole_mass_mₑ": "over 50", "hole_masses_by_direction_mₑ": {"at 2° from [011]": 27, "at 19° from the normal to the bc plane": "over 50", "at 15° from [1−11]": "over 50"}, "hole_density_of_states_mass_mₑ": 13, "effective_density_of_valence_states_at_300_K_per_cm3": 1.2e+21, "distance_to_the_next_valence_band_of_its_spin_eV": 0.08}, "ground_state": {"method": "r²SCAN+rVV10", "program": "dft", "energy_above_hull_meV_per_atom": 248, "magnetic_order": "antiferromagnetic"}, "notes_on_the_results": {"notes": ["Electrons: 15.4 mₑ at 13° from [1−10], 16.7 at 13° from [11−1] and 65 at 14° from [101], with a harmonic mean of 21.4. Their density-of-states mass, with all bands and valleys, is 7.63 mₑ. At the edge's own wavevector, the next band of its spin lies 0.07 eV higher. Among the states within 0.1 eV of the edge, that vertical distance falls to zero.", "Holes: 27.2 mₑ at 2° from [011], 550 at 19° from the normal to the bc plane and 1200 at 15° from [1−11], with a harmonic mean of 76. Their density-of-states mass, with all bands and valleys, is 13.2 mₑ. At the edge's own wavevector, the next band of its spin lies 0.12 eV lower. Among the states within 0.1 eV of the edge, that vertical distance falls to about 0.08 eV.", "The magnetic cell is twice as large as the crystal's primitive cell. That folds the bands, so the next band can be the same one, brought from another wavevector.", "The remaining notes are on the crystal's structure and ground state.", "The spins lie 7.3 Å or more apart and hardly couple, so they would be paramagnetic at all but the lowest temperatures.", "The ground state's band edges weren't searched for again with spin–orbit coupling, so its gap with that may be too wide."], "on_the_method": {"known_error": "We have no test on magnets or on crystals of molecules or on bands as narrow as its electrons' and holes', whose masses depend strongly on the functional, and whose real carriers often hop as small polarons."}}, "run_times": {"this_property": ["r²SCAN+rVV10 single point with band energies, 4 runs (74 atoms, 48 k-points, spin-polarised): from 69 s (bands at 36 k-points) to 5.3 min (bands at 320 k-points) on 16 vCPUs (AMD EPYC), summing to 13 min.", "BoltzTraP2, band interpolation and Boltzmann transport (74 atoms, 20 bands, 143 irreducible k-points): 5 s on 4 vCPUs (AMD EPYC).", "Together these used 3.6 vCPU-hours."]}}